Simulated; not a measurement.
{"what": "The least recoil energy that knocks GaCl off a surface, as in sputtering and in the ion step of plasma atomic layer etching", "surface": "bare amorphous InGaZnO₄, then modified (O replaced by 2 Cl: 4 in the cell, or 3.4 per nm²)", "kick": "It's given to the group GaCl, led by its Ga, with ligands that it shared with its neighbours, along the outward normal. All its atoms get the same velocity, whereas a real collision usually hits one. Of a recoil of the Ga alone, only 66% would be the motion of the group as a whole, so its threshold could be quite different.", "series": "Other records change the material, its ending, the modifier, its coverage, the kicked atoms or the angle.", "method": "Born–Oppenheimer molecular dynamics in plane-wave PAW DFT, with r²SCAN in VASP, a cutoff of 400 eV and no dipole correction. It has Γ alone, Gaussian smearing of 0.08 eV, whose free energy it follows, and the PAW files Cl, Ga_d, H, In_d, O and Zn.", "search": "The kicked atoms are given one common velocity, and the rest start still, at 0 K. Velocity Verlet moves them on VASP's forces, with no thermostat and a time step that keeps each move under about 0.1 Å. As bonds stretch, the electrons are solved again from spin-polarised starts, and a lower state is taken. A trial near the threshold then goes back to about where that state became the lower. The energy that it still gains is added to the outward motion of the kicked atoms and their ligands. A trial ends once the leading atom has turned back, or has come clear, with whatever it carries, by 2.5 Å more than the covalent radii's sum and at least 4 Å, or by 0.8 Å less once it's over the whole slab and pulled by under 0.2 eV/Å. One that does neither in 1.6 ps or 700 steps, or that nears the slab's next image, counts as not leaving. One that is clear counts as leaving if it has energy to spare. That is its kinetic energy along the normal, less the binding that remains and the numerical drift of the total energy, of which a hot molecule, or one with atoms that weren't kicked, is charged only its rise's share. The binding comes from the slab and the fragment calculated apart, each neutral and as it stands. Kicks are tried until one that takes it off and one that doesn't lie within 6%. That assumes that a stronger kick never does less, which can fail where the atom runs into others or can take them with it. Where that seemed likely, a weaker kick was tried too.", "limits": "This is one site and one direction, and counts only the first flight. What leaves is taken to be neutral, and the electrons stay in their lowest state that was found. Their total spin is free to change, which a real flight may be too quick for, and would then cost more. There are no vibrations, which would spread the threshold, and no spin–orbit coupling, which would lower it for a heavy open-shell atom. It isn't the ion energy at which sputtering begins, since an ion passes on only part of its energy, and that has to be turned outwards.", "check_against_measurements": "Three thresholds in r²SCAN were checked against electron-beam damage. A threshold's largest part is the energy to free an atom, which was checked by 24 elements' cohesive energies, without zero-point or spin–orbit terms. In r²SCAN those are a mean of 0.36 eV (6%) off, and the differences between elements 0.51 eV (25%), of which 94% have the right sign. The three thresholds meet the marks that were set beforehand, and those differences miss theirs, of 20%. Neither check has a surface of this sort, so it's unchecked.", "slab": "Ga₁₂In₁₂Zn₁₂Cl₈H₆O₄₇, over 116 Å². The slab was cut from a glass that the learned potential PET-MAD-S 1.6 quenched from the melt, and that r²SCAN+rVV10 relaxed to zero stress. Its lower part is held, and carries three split water molecules. That potential placed the water, and annealed the slab, and r²SCAN+rVV10 then chose among several forms. Of the surface before its modification: This is one patch of 1.2 nm² of one glass, whose sites differ from each other and from other patches'. The modified layer is the lowest, in r²SCAN+rVV10 in our DFT code, of those that learned potentials proposed after 7,541 trial structures. A plasma leaves a layer that is less ordered, and often thicker. Its lattice is r²SCAN+rVV10's, from our DFT code. Its free atoms were relaxed in r²SCAN in VASP, to a largest force of 0.04 eV/Å.", "threshold_in_r²SCAN": {"eV": 16.1, "between_eV": [15.8, 16.47], "found": "as the middle of those two kicks, to within 2.1%", "the_Ga_leaves_just_above_it_as": "GaCl₂O", "note": "After a kick of 15.8 eV, GaCl₃OZn comes clear, but too slowly along the normal to get away. It then still has 1.5 eV of sideways motion, and wasn't followed further, so it might bounce off, and a kick under this threshold remove it in the end."}, "the_kicked_atoms": {"about": "In r²SCAN, before the kick. Bonds are judged by distance, up to 1.25 times the covalent radii's sum, but none is counted between a compound's cations, and only one for an H on a non-metal. Bader's charges scatter by about 0.1 e between like atoms.", "kicked_mass_Da": 105.2, "depth_of_the_Ga_under_the_highest_atom_Å": 2.88, "bonds_to_the_rest_Å": {"Ga–O": [1.75, 1.87, 1.9], "Cl–In": [2.49]}, "bonds_within_the_group_Å": {"Ga–Cl": [2.31]}, "in_the_way": "Going straight, a kicked Ga would pass 2.49 Å from Cl 88. They're 3.81 Å apart at rest, and their covalent radii sum to 2.24. That atom is carried off too.", "Bader_charges_e": {"the_kicked_Ga": 1.78, "the_whole_group": 1.23, "mean_of_the_atoms_that_hold_it": {"In": 1.79, "O": -1.25}}, "the_slab's_gap_on_these_k_points_eV": 1.93}, "frozen_removal_energy": {"about": "The energy to take the kicked atoms far away with every atom frozen, theirs and the slab's, as single points on the r²SCAN structure. The slab and the free atoms are each neutral, and each the lowest that a few starting spins led to. The other methods start from r²SCAN's electronic states, and only rVV10 has long-range dispersion. Nothing relaxes, so it's more than a desorption energy.", "eV": {"r²SCAN": 8.34, "r²SCAN+rVV10": 8.71, "PBEsol": 8.29, "RPBE": 6.38, "HSE06": 8.34}, "the_methods": "agree that it costs energy", "spread_eV": 2.34, "spread_%_of_r²SCAN's": 28.1, "moments_in_r²SCAN_μB": {"free GaCl": 0, "the slab that is left": 2.0}}, "trials_in_r²SCAN": [{"kick_eV": 11.98, "outcome": "the Ga turned back", "after_fs": 556, "steps_calculated": 201, "highest_rise_of_the_group's_centre_Å": 6.45, "drift_of_the_total_energy_%_of_the_kick": 9.6}, {"kick_eV": 14.98, "outcome": "the Ga turned back", "after_fs": 513, "steps_calculated": 203, "highest_rise_of_the_group's_centre_Å": 6.9, "drift_of_the_total_energy_%_of_the_kick": 7.0}, {"kick_eV": 15.8, "outcome": "GaCl₃OZn comes clear, but would fall back", "after_fs": 785, "steps_calculated": 304, "highest_rise_of_the_group's_centre_Å": 7.21, "binding_that_remains_eV": 0.07, "spare_eV": -0.44, "drift_of_the_total_energy_%_of_the_kick": 9.9}, {"kick_eV": 16.47, "outcome": "GaCl₂O leaves", "after_fs": 363, "steps_calculated": 146, "highest_rise_of_the_group's_centre_Å": 8.0, "kinetic_energy_along_the_normal_eV": 0.82, "binding_that_remains_eV": 0.17, "spare_eV": 0.39, "drift_of_the_total_energy_%_of_the_kick": 2.6}, {"kick_eV": 18.73, "outcome": "GaCl₂O leaves", "after_fs": 167, "steps_calculated": 87, "highest_rise_of_the_group's_centre_Å": 6.03, "kinetic_energy_along_the_normal_eV": 4.72, "binding_that_remains_eV": 0.16, "spare_eV": 4.31, "gained_by_changes_of_spin_state_eV": 0.01, "drift_of_the_total_energy_%_of_the_kick": 1.7}], "the_slowest_flight_that_left": {"about": "In r²SCAN, after the kick of 16.47 eV. The rise, the kinetic energy and the pull are along the normal, for the centre of mass of the kicked atoms with any ligands that hung on them, less any that have broken away. Their moment is that within the PAW spheres, which hold only part of it.", "columns": ["fs", "rise_Å", "kinetic_energy_eV", "the_cell's_potential_energy_eV", "pull_back_eV_per_Å", "moment_μB"], "rows": [[9.57, 0.52, 15.22, 1.16, 4.32, 0.0], [20.13, 1.05, 12.48, 2.94, 5.53, 0.0], [31.8, 1.58, 9.75, 4.0, 4.55, 0.0], [43.94, 2.07, 8.47, 4.73, -0.19, 0.0], [55.41, 2.53, 8.83, 4.43, 0.67, 0.0], [69.39, 3.07, 7.32, 5.31, 3.93, 0.0], [83.35, 3.55, 5.55, 6.15, 2.99, 0.0], [100.03, 4.05, 4.61, 7.13, 1.65, 0.0], [118.75, 4.56, 3.3, 8.06, 3.04, 0.0], [138.7, 5.0, 2.51, 9.03, -0.21, 0.0], [164.91, 5.54, 1.76, 9.39, 2.62, 0.02], [192.74, 6.01, 1.66, 9.79, -0.56, 0.0], [225.21, 6.53, 1.05, 9.76, 0.18, 0.0], [260.85, 7.0, 0.7, 9.38, 1.25, 0.01], [303.23, 7.5, 0.66, 9.8, 1.8, 0.01]], "hardest_pull_eV_per_Å": 5.53, "at_a_rise_of_Å": 1.05, "as_GaCl₂O_comes_clear": {"angle_from_the_normal_deg": 49, "kinetic_energy_of_its_sideways_motion_eV": 1.06, "kinetic_energy_of_its_rotation_and_vibration_eV": 1.46, "kinetic_energy_of_the_slab_eV": 3.3, "largest_move_of_an_atom_of_the_slab_Å": 3.62}}, "tests_of_the_method": {"The frozen removal energy in r²SCAN on a shifted 2×2 mesh": {"eV": 8.36, "difference_eV": 0.02, "difference_%": 0.2}}, "structure": {"about": "In Å, with atoms counted from 0.", "cell": [[10.829, 0.0, 0.0], [0.318, 10.751, 0.0], [0.0, 0.0, 26.3]], "symbols": ["O", "O", "Zn", "Zn", "O", "In", "In", "O", "O", "O", "Zn", "O", "O", "In", "Ga", "Ga", "O", "O", "O", "O", "O", "Zn", "O", "In", "In", "O", "O", "O", "O", "In", "O", "In", "Zn", "O", "Ga", "Zn", "In", "O", "Zn", "O", "O", "H", "H", "O", "H", "H", "O", "H", "H", "In", "O", "O", "O", "O", "Ga", "O", "O", "Zn", "O", "O", "Ga", "O", "O", "O", "O", "Ga", "Ga", "In", "Zn", "Zn", "In", "In", "Ga", "O", "O", "O", "Ga", "O", "O", "Zn", "Zn", "O", "O", "O", "O", "Ga", "Ga", "Ga", "Cl", "O", "Cl", "Cl", "Cl", "Cl", "Cl", "Cl", "Cl"], "positions": [[8.868, 9.608, 3.05], [4.489, 2.702, 5.114], [3.717, 7.121, 3.902], [6.086, 3.032, 4.03], [6.423, 4.947, 3.963], [3.377, 4.463, 5.578], [2.622, 1.39, 5.402], [1.716, 3.176, 5.243], [3.888, 10.652, 4.162], [0.259, 7.92, 5.051], [0.766, 6.134, 4.088], [2.601, 5.678, 4.016], [10.501, 5.272, 5.447], [7.698, 0.346, 4.124], [4.83, 9.322, 5.173], [9.493, 8.29, 4.071], [5.386, 7.717, 4.442], [3.435, 8.628, 6.243], [8.09, 4.944, 6.619], [6.345, 10.305, 5.376], [8.415, 7.617, 5.45], [1.709, 9.127, 5.236], [9.246, 10.39, 5.787], [6.727, 6.307, 5.645], [10.23, 7.105, 6.838], [7.258, 2.042, 5.269], [2.184, 5.177, 7.183], [3.678, 0.929, 7.12], [9.913, 2.411, 6.734], [0.573, 3.853, 6.89], [4.987, 5.459, 6.582], [7.68, 9.351, 6.783], [4.381, 7.154, 7.381], [0.994, 0.127, 5.881], [10.218, 0.599, 6.681], [8.079, 2.971, 6.749], [5.629, 1.426, 6.6], [6.286, 7.765, 7.385], [2.419, 8.978, 7.968], [6.467, 2.804, 7.964], [10.09, 6.826, 2.95], [9.985, 6.903, 2.0], [9.552, 5.044, 5.396], [6.706, 1.677, 2.732], [6.159, 1.301, 2.038], [6.772, 5.285, 3.134], [2.513, 8.651, 3.381], [1.832, 8.44, 2.737], [3.297, 10.146, 3.561], [2.35, 5.37, 9.267], [0.566, 8.507, 7.899], [3.273, 7.279, 8.952], [10.406, 5.516, 8.206], [7.179, 5.731, 9.207], [10.267, 9.343, 9.107], [8.773, 8.321, 8.448], [6.585, 0.084, 7.959], [5.69, 4.576, 8.289], [3.03, 10.121, 9.346], [1.566, 2.404, 8.227], [2.94, 1.221, 8.896], [9.977, 0.346, 8.506], [4.262, 4.543, 9.645], [4.463, 1.68, 9.924], [8.976, 3.32, 9.287], [8.674, 4.966, 8.449], [7.127, 7.574, 9.131], [6.541, 1.223, 9.613], [4.109, 8.559, 10.209], [9.281, 0.331, 11.894], [1.345, 2.617, 12.259], [10.754, 2.086, 9.487], [4.811, 3.276, 10.843], [8.248, 7.817, 11.483], [1.608, 1.362, 10.637], [11.262, 6.994, 11.235], [8.416, 3.333, 11.083], [7.93, 10.748, 10.933], [1.08, 4.212, 10.608], [-0.652, 8.271, 12.037], [1.877, 10.23, 11.074], [6.648, 2.868, 11.033], [6.023, 8.619, 10.176], [8.946, 4.997, 11.66], [10.772, 9.768, 10.829], [7.838, 6.297, 12.475], [7.057, 9.267, 11.61], [10.808, 5.348, 11.606], [8.579, 6.466, 14.485], [9.817, 2.162, 11.547], [3.797, 3.24, 12.808], [3.019, 8.651, 12.192], [9.32, -1.024, 13.714], [1.614, 11.568, 13.801], [11.372, 4.502, 13.674], [6.038, 9.658, 13.436], [5.733, 5.86, 12.334]], "held_atoms": [0, 1, 2, 3, 4, 5, 6, 7, 8, 9, 10, 11, 12, 13, 14, 15, 16, 17, 18, 19, 20, 21, 22, 23, 24, 25, 26, 27, 28, 29, 30, 31, 32, 33, 34, 35, 36, 37, 38, 39, 40, 41, 42, 43, 44, 45, 46, 47, 48], "kicked_atoms": [87, 94], "direction_of_the_kick": [0, 0, 1], "moves_of_over_0.2_Å_by_the_end_of_the_trial_at_16.47_eV": {"In 49": [0.08, -0.21, -0.05], "O 51": [0.08, -0.19, -0.01], "O 53": [0.19, 0.13, 0.13], "O 58": [0.09, -0.21, 0.06], "O 59": [0.03, -0.29, 0.0], "Ga 60": [0.1, -0.2, 0.03], "O 63": [0.12, -0.3, 0.01], "In 67": [0.18, -0.46, 0.19], "Zn 68": [0.12, -0.28, 0.0], "Zn 69": [0.41, -0.18, -0.24], "In 70": [-0.05, 0.31, -0.02], "In 71": [0.2, -0.02, 0.12], "Ga 72": [0.23, -0.22, -0.13], "O 73": [0.01, 0.25, 1.55], "O 74": [-0.04, -0.11, 0.49], "O 75": [-1.9, 1.29, 7.09], "O 77": [0.29, -0.35, 0.27], "O 78": [0.07, -0.13, -0.25], "Zn 79": [-1.6, 0.84, 2.75], "Zn 80": [0.2, -0.28, 0.07], "O 81": [0.18, -0.24, -0.16], "O 82": [0.23, -0.18, 0.33], "O 83": [-0.16, 0.06, 0.15], "O 84": [0.27, -0.17, -0.09], "Ga 85": [0.01, -0.1, 0.37], "Ga 86": [0.05, -0.12, 0.44], "Ga 87": [-2.22, 2.95, 8.26], "Cl 88": [-0.87, -0.19, 5.4], "Cl 90": [0.28, -0.34, -0.07], "Cl 91": [0.33, -0.27, 0.13], "Cl 92": [0.84, 0.63, 0.26], "Cl 93": [-0.64, 3.55, 0.24], "Cl 94": [-2.28, 5.47, 7.47], "Cl 95": [-0.11, 0.5, 0.14], "Cl 96": [0.61, 0.08, 1.91]}}, "run_times": ["r²SCAN relaxation in VASP (97 atoms): 1,357 s on 16 vCPUs (AMD EPYC).", "single point in VASP (r²SCAN), 7 runs (91 to 97 atoms): 169 to 2,216 s each on 16 vCPUs (AMD EPYC, Intel Xeon).", "single points of a free atom or molecule in VASP, in several spin states (r²SCAN), 4 runs (2 to 6 atoms): 77 to 183 s each on 16 vCPUs (AMD EPYC, Intel Xeon).", "a leg of a r²SCAN trajectory in VASP, 34 runs (97 atoms): 450 to 5,492 s each on 16 vCPUs (AMD EPYC, Intel Xeon).", "single points in VASP (r²SCAN, r²SCAN+rVV10, PBEsol, RPBE), 2 runs (95 to 97 atoms): 385 to 868 s each on 16 vCPUs (AMD EPYC, Intel Xeon).", "single points of a free atom or molecule in VASP, in several spin states (r²SCAN, r²SCAN+rVV10, PBEsol, RPBE) (2 atoms): 91 s on 16 vCPUs (AMD EPYC).", "r²SCAN single point in VASP, with Bader's charges by critic2 (97 atoms): 294 s on 16 vCPUs (Intel Xeon).", "single points in VASP (r²SCAN, HSE06), 2 runs (95 to 97 atoms): 1,265 to 2,933 s each on 16 vCPUs (AMD EPYC, Intel Xeon).", "single points of a free atom or molecule in VASP, in several spin states (r²SCAN, HSE06) (2 atoms): 90 s on 16 vCPUs (AMD EPYC)."]}